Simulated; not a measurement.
{"formula": "Hf3Zr3FeGa2", "space_group": "P-62m", "property": "electric field gradients and quadrupole couplings", "method": {"name": "r²SCAN", "program": "dft", "known_error": "In our tests on 74 crystals, none a known magnet or with a U, 83 quadrupole couplings lay typically 10% from the measured ones, but small ones can be far off, and in four salts with nearly degenerate d orbitals Fe's Mössbauer splittings were mostly 1.6 to 3 times too large."}, "notes": ["The gradients are for atoms at rest. Vzz is the tensor's principal value of largest size. A coupling is the size of eQVzz/h, for the isotope's tabulated quadrupole moment Q (Stone, IAEA, INDC(NDS)-0833, 2021).", "Spin–orbit coupling is left out, which can move the gradients at and beside Hf. In our tests it moved some heavy elements' by next to nothing, and Bi's in Bi₂Se₃ by over half.", "The remaining notes are on the crystal's structure and ground state.", "r²SCAN puts the magnetic metals Cr, Fe and Co too low in energy beside many of their compounds, so one that has been made can seem unstable, most of all where that element is among its competing phases.", "r²SCAN can give a metal moments that are too large, or that the real one lacks, and can choose the wrong order."], "caution": "Some of these results are doubtful; see the notes after them.", "structure": {"cell": {"a": 7.75, "c": 3.394}, "sites": [["Hf", "3f", 0.2479, 0, 0], ["Zr", "3g", 0.5995, 0, 0.5], ["Fe", "1b", 0, 0, 0.5], ["Ga", "2c", "1/3", "2/3", 0]], "relaxed_in": "r²SCAN", "starting_structure": "a calculated one from the Open Quantum Materials Database"}, "values": {"sites": {"Hf": {"Vzz_1e21_V_per_m2": 3.03, "asymmetry": 0.33, "isotope": "177Hf", "quadrupole_coupling_size_MHz": 247, "highest_NQR_line_MHz": 52.4}, "Zr": {"Vzz_1e21_V_per_m2": -7.57, "asymmetry": 0.36, "isotope": "91Zr", "quadrupole_coupling_size_MHz": 32.2, "highest_NQR_line_MHz": 9.43}, "Fe": {"Vzz_1e21_V_per_m2": 7.07, "asymmetry": 0.04}, "Ga": {"Vzz_1e21_V_per_m2": 9.24, "asymmetry": 0.01, "Vzz_axis": "along c", "isotope": "69Ga", "quadrupole_coupling_size_MHz": 38.2, "highest_NQR_line_MHz": 19.1}}}, "ground_state": {"method": "r²SCAN", "program": "dft", "energy_above_hull_meV_per_atom": 35, "magnetic_order": "antiferromagnetic"}, "notes_on_the_results": {"notes": ["By Löwdin's projections, Ga's p orbital along the axis of Vzz holds 0.73 electrons, and the two across it 0.97 each on average. These counts move charge from anions to cations, so they compare only between sites with like neighbours, and to about 0.03 electron. In our tests such counts followed large changes of a gradient, but not always those of about 10%.", "At Hf, Zr and Fe, a coarser mesh of k-points may change the gradient by up to a quarter, or by 0.04 × 10²¹ V/m² where it is small.", "The gradients are those of the magnetic state, whose order, uneven filling of the orbitals or slight distortion can give a site a gradient or an asymmetry that the structure's symmetry forbids. Where it makes a site's atoms differ, the largest is given. Vzz runs from +2.38 to +3.03 at Hf and from −7.57 to −7.10 at Zr. An NQR line leaves out the hyperfine field of that order, which would split it.", "The remaining notes are on the crystal's structure and ground state.", "In its magnetic order, a distortion shifts atoms by up to 0.02 Å, which is averaged out in the structure that is given."]}, "run_times": {"this_property": ["r²SCAN single point with electric field gradients, 2 runs (18 atoms, spin-polarised): 2.5 min (264 k-points) and 4.5 min (560 k-points) on 16 vCPUs (AMD EPYC).", "r²SCAN single point (18 atoms, 360 k-points, spin-polarised): 4.3 min on 16 vCPUs (AMD EPYC).", "Together these used 3.0 vCPU-hours."]}}